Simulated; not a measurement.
{"material": "amorphous Al₀.₈Hf₀.₂O₁.₆ on monolayer WS₂", "family": "amorphous insulators on monolayer channels", "design": {"channel": "WS2", "host": "Al", "guest": "Hf", "share": 0.2, "nitrogen": 0}, "what": "one periodic stack of amorphous Al₀.₈Hf₀.₂O₁.₆ and monolayer WS₂, with two interfaces", "formula": "Al40Hf10W12H8O84S24", "method": "A stack is periodic, with one perfect trigonal prismatic sheet of 12 formula units between the two faces of a film of the insulator. The film was melted and quenched alone by the learned potential PET-MAD, with every mass set to 25 u, and four hydrogens on each face, which extra anions balance (two H₂O in an oxide). Restraints kept it within 21 Å, the anions apart, and each hydrogen on an anion near its face. That potential, with D3's dispersion, laid the sheet on the film and set the stack's height. Then r²SCAN+rVV10 relaxed its atoms for up to about eight steps at Γ, and r²SCAN at one other k-point lined up the sheet and the film's middle by the potentials at their atoms. The insulator's edges are medians over 6 cells of the glass alone, which PET-MAD quenched and r²SCAN relaxed. They are from PBE0 with 1/ε∞ of exact exchange, in one snapshot of PET-MAD's zero-point and 300 K vibrations. The sheet is cut from the 2H crystal, as r²SCAN+rVV10 relaxes that. Its edges are the free sheet's in HSE06, each moved as spin–orbit coupling moves r²SCAN's. The code is our DFT code, but for the crystal, the spin–orbit shifts and the glass's ε∞, which are VASP's.", "check_against_measurements": {"summary": "This method failed its check, against 20 barriers for holes by photoemission on MoS₂ and WS₂ of one or more layers. A change of insulator was 1.31 eV off (root mean square), where 0.5 was allowed and predicting no change gives 1.28. The values were 1.0 eV off, and the worst, one each of TiO₂ and ZnO, 2.5 eV. Three changes of channel on silica were 0.95 eV off, against 0.57. Six conduction edges by internal photoemission were from 0.4 eV too low to 1.4 eV too high. These figures are from before hydrogen was tethered to the anions in the melt. The channel's gap, which the barrier for electrons subtracts, is unchecked, as are the density, the permittivity and the bonds.", "properties": {}}, "caveats": ["The barriers rest on the dipoles of the film's faces, which the potential and the assumed amount of hydrogen set, and the standard errors leave that out. The potential feels no long-range field, and nothing keeps a film unpolarised. So a stack's barriers are for the film's middle, between faces whose own can differ by 2 eV. An insulator that is grown on a sheet may meet it quite differently, and its screening of the sheet's gap isn't included.", "A stack has a gap if r²SCAN gives it over 0.3 eV at its one k-point. The others are averaged in, and the mean is unsound if they are the majority.", "By our own rule, a cell is partly crystallised if its cations' strongest Bragg peak is over half a perfect crystal's. Glassy ones have 0.15 to 0.4 of it, and some lie between.", "The hybrid's gaps of these glasses can miss those of real films by about 2 eV either way. Silica's is 9.9 eV against a measured 8.9 (Afanas'ev and Stesmans, 2000).", "The quick quench leaves defects in some films, such as molecules of water, or silicon with under four anions."], "against_photoemission": "This very pair wasn't compared. In the check's Al₂O₃ on monolayer WS₂, the barrier for holes is 0.32 eV above one group's measured value. This design may miss by another amount.", "this_stack": {"electron_barrier_ev": 1.979, "hole_barrier_ev": 3.008, "r2scan_gap_at_one_k_point_ev": 2.459}, "mean_of_all_stacks": {"electron_barrier_ev": 1.955, "hole_barrier_ev": 3.032, "percent_with_a_gap": 100.0}, "partly_crystallised": false, "strongest_bragg_peak_of_the_cations": 0.175, "closest_pair_across_without_hydrogen": {"atoms": "S–O", "angstrom": 2.87}, "hydrogens_on_no_anion": 0, "oxygens_with_two_or_more_hydrogens": 1, "quench_ps": 14.4, "structure_from_learned_potential": {"lattice_angstrom": [[10.97, 0.0, 0.0], [-5.485, 9.5, 0.0], [0.0, 0.0, 24.598]], "sites_fractional": [["W", 0.1746, 0.6753, 0.0533], ["S", 0.8428, 0.3424, 0.9892], ["S", 0.8397, 0.3413, 0.1151], ["W", 0.3426, 0.0089, 0.0526], ["S", 0.0088, 0.6767, 0.9896], ["S", 0.0077, 0.6749, 0.117], ["W", 0.1752, 0.1765, 0.0534], ["S", 0.8415, 0.8407, 0.9913], ["S", 0.8424, 0.8422, 0.1179], ["W", 0.3414, 0.5089, 0.0535], ["S", 0.0084, 0.1755, 0.9906], ["S", 0.0092, 0.1764, 0.1174], ["W", 0.5083, 0.8417, 0.0533], ["S", 0.1746, 0.5084, 0.99], ["S", 0.1751, 0.5094, 0.1171], ["W", 0.5086, 0.3418, 0.0526], ["S", 0.174, 0.0091, 0.99], ["S", 0.1775, 0.0109, 0.1162], ["W", 0.6747, 0.6748, 0.054], ["S", 0.3411, 0.3423, 0.9896], ["S", 0.3427, 0.3429, 0.1166], ["W", 0.8422, 0.0086, 0.054], ["S", 0.5087, 0.675, 0.99], ["S", 0.5074, 0.6751, 0.1172], ["W", 0.6749, 0.1742, 0.052], ["S", 0.3417, 0.8415, 0.9894], ["S", 0.3417, 0.8429, 0.1165], ["W", 0.8416, 0.5095, 0.0527], ["S", 0.508, 0.1752, 0.9886], ["S", 0.5101, 0.1754, 0.1153], ["W", 0.0084, 0.8418, 0.0538], ["S", 0.6747, 0.5094, 0.9893], ["S", 0.6739, 0.5073, 0.1164], ["W", 0.0088, 0.3422, 0.0534], ["S", 0.6765, 0.007, 0.9895], ["S", 0.6747, 0.0092, 0.1167], ["O", 0.6945, 0.4696, 0.6515], ["O", 0.1292, 0.2336, 0.705], ["O", 0.8455, 0.9066, 0.7838], ["O", 0.287, 0.3558, 0.3593], ["O", 0.6489, 0.8563, 0.5215], ["Al", 0.699, 0.4816, 0.5807], ["O", 0.279, 0.0868, 0.7449], ["O", 0.6473, 0.457, 0.3808], ["O", 0.3821, 0.5765, 0.6509], ["O", 0.4612, 0.1989, 0.449], ["Al", 0.5395, 0.3188, 0.2645], ["Al", 0.0926, 0.9027, 0.5285], ["Al", 0.8272, 0.2524, 0.3369], ["Al", 0.7019, 0.4979, 0.7254], ["Al", 0.9651, 0.7525, 0.7003], ["Hf", 0.7981, 0.9023, 0.7006], ["O", 0.7838, 0.6973, 0.7218], ["Al", 0.5734, 0.6361, 0.4167], ["O", 0.4113, 0.2084, 0.2202], ["Hf", 0.1111, 0.5939, 0.7408], ["O", 0.3164, 0.9615, 0.2829], ["O", 0.8887, 0.7501, 0.8433], ["Al", 0.4365, 0.1633, 0.7035], ["O", 0.8019, 0.2925, 0.4055], ["O", 0.7192, 0.1027, 0.6006], ["O", 0.001, 0.2808, 0.3318], ["Hf", 0.8721, 0.7663, 0.3747], ["Al", 0.8714, 0.528, 0.2657], ["Al", 0.341, 0.1996, 0.5797], ["O", 0.6014, 0.8523, 0.7192], ["Al", 0.227, 0.9489, 0.3985], ["Al", 0.7009, 0.1267, 0.6728], ["Hf", 0.0988, 0.1683, 0.3661], ["O", 0.7459, 0.86, 0.6222], ["O", 0.2466, 0.111, 0.3816], ["O", 0.4132, 0.2318, 0.84], ["O", 0.5112, 0.2105, 0.3247], ["O", 0.1021, 0.9158, 0.2371], ["O", 0.6983, 0.4662, 0.2434], ["Al", 0.1651, 0.3009, 0.7748], ["Al", 0.2557, 0.102, 0.8161], ["O", 0.3697, 0.5745, 0.5308], ["Al", 0.2636, 0.0812, 0.2517], ["Al", 0.1657, 0.0945, 0.6935], ["O", 0.4869, 0.4456, 0.2859], ["O", 0.8816, 0.523, 0.7268], ["O", 0.201, 0.8687, 0.5779], ["O", 0.4676, 0.7223, 0.4235], ["O", 0.8986, 0.9612, 0.3515], ["Al", 0.7622, 0.7816, 0.5178], ["Al", 0.3914, 0.5977, 0.81], ["O", 0.7043, 0.2452, 0.5077], ["O", 0.9178, 0.3934, 0.2357], ["Al", 0.5382, 0.2191, 0.5107], ["O", 0.3699, 0.9231, 0.3837], ["O", 0.8284, 0.3013, 0.6773], ["O", 0.6764, 0.7628, 0.2511], ["Al", 0.4858, 0.3729, 0.7971], ["O", 0.9648, 0.6595, 0.6404], ["O", 0.0847, 0.1915, 0.4443], ["Al", 0.0797, 0.6893, 0.588], ["O", 0.4363, 0.1008, 0.5609], ["O", 0.641, 0.0099, 0.4279], ["O", 0.7454, 0.7415, 0.4457], ["O", 0.2317, 0.4531, 0.2527], ["Al", 0.749, 0.7136, 0.7985], ["Al", 0.7539, 0.1673, 0.4566], ["O", 0.6865, 0.0995, 0.3102], ["O", 0.1328, 0.8768, 0.4588], ["Al", 0.5463, 0.8702, 0.4692], ["O", 0.9096, 0.6159, 0.4172], ["Al", 0.302, 0.3656, 0.2863], ["O", 0.4748, 0.8667, 0.6104], ["O", 0.0575, 0.3775, 0.7657], ["O", 0.5799, 0.7158, 0.811], ["O", 0.2241, 0.6302, 0.3427], ["Al", 0.3795, 0.9236, 0.5695], ["Al", 0.2813, 0.6578, 0.5069], ["O", 0.653, 0.5246, 0.7959], ["O", 0.5338, 0.3312, 0.7327], ["O", 0.3185, 0.6527, 0.7593], ["O", 0.3985, 0.8473, 0.5073], ["O", 0.8701, 0.4335, 0.3256], ["O", 0.3492, 0.423, 0.7906], ["O", 0.0247, 0.2903, 0.5758], ["O", 0.5015, 0.8553, 0.3192], ["O", 0.0113, 0.9319, 0.6835], ["O", 0.6643, 0.6078, 0.5465], ["O", 0.1174, 0.1468, 0.8125], ["O", 0.302, 0.3423, 0.567], ["O", 0.5285, 0.3526, 0.5498], ["Al", 0.0495, 0.7647, 0.825], ["Hf", 0.1015, 0.4855, 0.2928], ["Al", 0.6584, 0.608, 0.2823], ["O", 0.1871, 0.0879, 0.5413], ["O", 0.8402, 0.6641, 0.3039], ["Hf", 0.044, 0.1526, 0.5212], ["O", 0.1745, 0.6073, 0.5678], ["Al", 0.6496, 0.9193, 0.5881], ["Al", 0.4628, 0.4793, 0.5256], ["O", 0.6503, 0.7, 0.3499], ["Al", 0.4861, 0.0253, 0.3237], ["Al", 0.9746, 0.967, 0.837], ["O", 0.8442, 0.1025, 0.7], ["O", 0.0987, 0.6344, 0.8298], ["Al", 0.0471, 0.6857, 0.4639], ["Al", 0.3747, 0.7621, 0.371], ["O", 0.0856, 0.458, 0.6664], ["O", 0.9855, 0.6991, 0.5291], ["Al", 0.8371, 0.2571, 0.5609], ["O", 0.0745, 0.7669, 0.7543], ["Hf", 0.2203, 0.4651, 0.6031], ["O", 0.2233, 0.7309, 0.68], ["O", 0.3079, 0.5995, 0.8693], ["O", 0.0842, 0.8401, 0.3526], ["Al", 0.8625, 0.4663, 0.6553], ["Al", 0.7998, 0.4504, 0.3891], ["Al", 0.9832, 0.2876, 0.7005], ["O", 0.8631, 0.1538, 0.5042], ["O", 0.4753, 0.4723, 0.4513], ["O", 0.3185, 0.1595, 0.6494], ["O", 0.9153, 0.0107, 0.8946], ["Al", 0.139, 0.8159, 0.2876], ["O", 0.5323, 0.0817, 0.6913], ["O", 0.0604, 0.6456, 0.2625], ["O", 0.1378, 0.9419, 0.846], ["Hf", 0.4116, 0.75, 0.6837], ["O", 0.1654, 0.6298, 0.4556], ["O", 0.8348, 0.422, 0.5816], ["O", 0.8716, 0.0558, 0.2475], ["O", 0.9368, 0.9255, 0.5253], ["Hf", 0.4445, 0.3078, 0.3912], ["Hf", 0.701, 0.8987, 0.3062], ["O", 0.1852, 0.1769, 0.2799], ["H", 0.9717, 0.0962, 0.2558], ["H", 0.9286, 0.3897, 0.1968], ["H", 0.8616, 0.1333, 0.234], ["H", 0.0153, 0.8971, 0.2205], ["H", 0.1604, 0.6185, 0.8541], ["H", 0.5952, 0.7971, 0.7886], ["H", 0.3338, 0.5868, 0.9052], ["H", 0.8194, 0.9485, 0.9047]]}, "structure_after_r2scan": {"lattice_angstrom": [[10.97, 0.0, 0.0], [-5.485, 9.5, 0.0], [0.0, 0.0, 24.598]], "sites_fractional": [["W", 0.2212, 0.7089, 0.0529], ["S", 0.8886, 0.3753, 0.9883], ["S", 0.8869, 0.3749, 0.1143], ["W", 0.3885, 0.0425, 0.0528], ["S", 0.0554, 0.7096, 0.9885], ["S", 0.0538, 0.7078, 0.1164], ["W", 0.2213, 0.209, 0.0531], ["S", 0.8879, 0.8741, 0.9895], ["S", 0.8881, 0.8749, 0.1172], ["W", 0.3883, 0.5422, 0.0532], ["S", 0.0548, 0.2079, 0.9889], ["S", 0.0544, 0.2083, 0.117], ["W", 0.5543, 0.8748, 0.0529], ["S", 0.2211, 0.5416, 0.9899], ["S", 0.2209, 0.542, 0.1168], ["W", 0.5548, 0.3751, 0.0526], ["S", 0.2212, 0.0424, 0.9891], ["S", 0.2213, 0.0417, 0.1164], ["W", 0.7212, 0.7086, 0.0531], ["S", 0.3876, 0.3754, 0.9891], ["S", 0.3887, 0.3758, 0.1168], ["W", 0.8884, 0.0414, 0.0528], ["S", 0.5547, 0.7085, 0.989], ["S", 0.5545, 0.7087, 0.1169], ["W", 0.7202, 0.2076, 0.0517], ["S", 0.3879, 0.8753, 0.989], ["S", 0.3879, 0.8755, 0.1168], ["W", 0.8879, 0.5429, 0.0518], ["S", 0.5537, 0.2084, 0.9882], ["S", 0.5561, 0.2089, 0.1162], ["W", 0.0543, 0.8749, 0.0529], ["S", 0.7207, 0.5425, 0.9885], ["S", 0.7217, 0.542, 0.1162], ["W", 0.0551, 0.3745, 0.0526], ["S", 0.7213, 0.0405, 0.9888], ["S", 0.7213, 0.0424, 0.1163], ["O", 0.6845, 0.4522, 0.6529], ["O", 0.1348, 0.2438, 0.6993], ["O", 0.8273, 0.9014, 0.7783], ["O", 0.2764, 0.3468, 0.3608], ["O", 0.6321, 0.8419, 0.5219], ["Al", 0.6902, 0.4665, 0.5827], ["O", 0.2666, 0.0829, 0.7447], ["O", 0.6353, 0.4493, 0.3824], ["O", 0.3565, 0.5768, 0.6562], ["O", 0.4522, 0.1872, 0.4486], ["Al", 0.5287, 0.3113, 0.2653], ["Al", 0.0809, 0.8917, 0.5293], ["Al", 0.8149, 0.2443, 0.3377], ["Al", 0.6935, 0.4861, 0.7247], ["Al", 0.9589, 0.7492, 0.6966], ["Hf", 0.7966, 0.8947, 0.6929], ["O", 0.7769, 0.6911, 0.7184], ["Al", 0.5649, 0.625, 0.4196], ["O", 0.4013, 0.2003, 0.2209], ["Hf", 0.093, 0.5879, 0.7406], ["O", 0.3059, 0.953, 0.2836], ["O", 0.8749, 0.7506, 0.84], ["Al", 0.4251, 0.1516, 0.7037], ["O", 0.7876, 0.2805, 0.4067], ["O", 0.705, 0.0823, 0.6032], ["O", 0.9884, 0.2713, 0.3334], ["Hf", 0.8615, 0.7562, 0.3781], ["Al", 0.8596, 0.5208, 0.2682], ["Al", 0.3333, 0.1893, 0.5796], ["O", 0.6084, 0.8917, 0.6977], ["Al", 0.2163, 0.9383, 0.3999], ["Al", 0.6768, 0.0873, 0.6776], ["Hf", 0.0866, 0.1591, 0.3679], ["O", 0.7412, 0.8385, 0.614], ["O", 0.2332, 0.0999, 0.3837], ["O", 0.396, 0.2322, 0.8402], ["O", 0.4992, 0.2021, 0.3255], ["O", 0.0911, 0.9093, 0.2384], ["O", 0.6874, 0.4604, 0.2452], ["Al", 0.1603, 0.3012, 0.7695], ["Al", 0.2408, 0.101, 0.8152], ["O", 0.3572, 0.5617, 0.5336], ["Al", 0.2534, 0.0737, 0.2528], ["Al", 0.1597, 0.0952, 0.6915], ["O", 0.4761, 0.438, 0.2876], ["O", 0.8717, 0.5088, 0.7286], ["O", 0.1875, 0.857, 0.5784], ["O", 0.4549, 0.7088, 0.4241], ["O", 0.8907, 0.9531, 0.3548], ["Al", 0.7503, 0.772, 0.5245], ["Al", 0.3788, 0.5954, 0.8063], ["O", 0.6904, 0.225, 0.509], ["O", 0.9022, 0.3815, 0.239], ["Al", 0.5273, 0.2059, 0.5105], ["O", 0.3604, 0.9145, 0.3847], ["O", 0.7943, 0.2699, 0.6858], ["O", 0.6678, 0.7559, 0.2544], ["Al", 0.4752, 0.3689, 0.7954], ["O", 0.9462, 0.6438, 0.6402], ["O", 0.0757, 0.1854, 0.4458], ["Al", 0.0682, 0.6768, 0.5901], ["O", 0.4234, 0.0872, 0.5599], ["O", 0.6356, 0.9957, 0.4268], ["O", 0.735, 0.7299, 0.4499], ["O", 0.2187, 0.445, 0.2553], ["Al", 0.7375, 0.7103, 0.794], ["Al", 0.744, 0.1531, 0.457], ["O", 0.6741, 0.0908, 0.3112], ["O", 0.1212, 0.8627, 0.4599], ["Al", 0.5349, 0.8581, 0.4688], ["O", 0.8972, 0.6044, 0.4192], ["Al", 0.2911, 0.3583, 0.2879], ["O", 0.4538, 0.8475, 0.6061], ["O", 0.0513, 0.3757, 0.7629], ["O", 0.5681, 0.7114, 0.8075], ["O", 0.2114, 0.6236, 0.3441], ["Al", 0.364, 0.91, 0.5664], ["Al", 0.269, 0.6432, 0.5072], ["O", 0.6412, 0.522, 0.7927], ["O", 0.5261, 0.3177, 0.7343], ["O", 0.3108, 0.6641, 0.7592], ["O", 0.3826, 0.8342, 0.5042], ["O", 0.8587, 0.4263, 0.3281], ["O", 0.3424, 0.424, 0.7862], ["O", 0.0142, 0.2761, 0.5781], ["O", 0.4903, 0.8448, 0.3199], ["O", 0.0073, 0.9295, 0.6797], ["O", 0.6511, 0.5922, 0.5492], ["O", 0.1021, 0.1439, 0.8065], ["O", 0.2979, 0.3358, 0.571], ["O", 0.5194, 0.3388, 0.5502], ["Al", 0.0361, 0.7634, 0.8243], ["Hf", 0.0883, 0.4771, 0.2951], ["Al", 0.6487, 0.5996, 0.2846], ["O", 0.1791, 0.0793, 0.5409], ["O", 0.8296, 0.6554, 0.3067], ["Hf", 0.033, 0.1412, 0.5223], ["O", 0.1635, 0.5959, 0.5685], ["Al", 0.6325, 0.8999, 0.5895], ["Al", 0.4544, 0.4688, 0.528], ["O", 0.6425, 0.6928, 0.3531], ["Al", 0.4749, 0.0157, 0.3243], ["Al", 0.9568, 0.9631, 0.8326], ["O", 0.8608, 0.0953, 0.6936], ["O", 0.0832, 0.631, 0.8296], ["Al", 0.0343, 0.671, 0.4659], ["Al", 0.3645, 0.7527, 0.3717], ["O", 0.0456, 0.4489, 0.6637], ["O", 0.9727, 0.6859, 0.5308], ["Al", 0.8211, 0.2355, 0.5628], ["O", 0.0593, 0.7622, 0.7535], ["Hf", 0.2099, 0.4551, 0.6042], ["O", 0.2011, 0.7245, 0.6778], ["O", 0.2936, 0.5914, 0.8656], ["O", 0.0737, 0.8293, 0.3539], ["Al", 0.8549, 0.4414, 0.6575], ["Al", 0.786, 0.4395, 0.3914], ["Al", 0.9659, 0.2798, 0.6992], ["O", 0.8513, 0.1385, 0.5054], ["O", 0.4631, 0.4604, 0.4537], ["O", 0.3122, 0.1517, 0.6491], ["O", 0.8928, 0.0079, 0.8885], ["Al", 0.128, 0.8078, 0.2885], ["O", 0.5037, 0.0535, 0.6918], ["O", 0.048, 0.6371, 0.2632], ["O", 0.1214, 0.9414, 0.8449], ["Hf", 0.3938, 0.7597, 0.6839], ["O", 0.1472, 0.6083, 0.4576], ["O", 0.8203, 0.3992, 0.5838], ["O", 0.8655, 0.0454, 0.251], ["O", 0.9279, 0.9162, 0.5258], ["Hf", 0.4319, 0.2975, 0.3924], ["Hf", 0.692, 0.8905, 0.3095], ["O", 0.1755, 0.1698, 0.2814], ["H", 0.9654, 0.0973, 0.2601], ["H", 0.9149, 0.3773, 0.2002], ["H", 0.8463, 0.1069, 0.2288], ["H", 0.002, 0.897, 0.2264], ["H", 0.146, 0.6145, 0.8529], ["H", 0.5952, 0.81, 0.8104], ["H", 0.2967, 0.55, 0.8995], ["H", 0.8454, 0.0605, 0.8835]]}, "definitions": "The barrier for holes is the channel's valence edge less the insulator's, and that for electrons is the insulator's conduction edge less the channel's. By our own rule, the glass's valence edge passes over one filled level for every 20 anions, which in oxides usually puts it 0.2 to 0.7 eV under the highest, and with nitrogen can put it further. Its conduction edge passes over up to as many empty levels that are spread over fewer than ten atoms.", "run_times": ["r²SCAN and HSE06 on the channel in our DFT code, 2 runs (3 to 12 atoms): 22 to 28 s each on 16 vCPUs (AMD EPYC, Intel Xeon).", "melt, quench and vibrations of the glass with PET-MAD, 6 runs (117 atoms): 940 to 1,363 s each on 4 vCPUs (Intel Xeon).", "r²SCAN relaxation of the glass in our DFT code, 6 runs (117 atoms): 84 to 136 s each on 16 vCPUs (AMD EPYC).", "levels of the glass in our DFT code, once with HSE06 and twice with dielectric-dependent PBE0, 6 runs (117 atoms): 218 to 411 s each on 16 vCPUs (AMD EPYC).", "melt and quench of the film with PET-MAD, 16 runs (142 atoms): 1,001 to 2,588 s each on 4 vCPUs (AMD EPYC, Intel Xeon).", "relaxation of the sheet on the film with PET-MAD and D3, 16 runs (178 atoms): 310 to 1,304 s each on 4 vCPUs (AMD EPYC, Intel Xeon).", "r²SCAN+rVV10 relaxation of the stack in our DFT code, 16 runs (178 atoms): 63 to 173 s each on 16 vCPUs (AMD EPYC, Intel Xeon)."]}